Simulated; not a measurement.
{"formula": "CoMn2FeN4", "space_group": "I-4", "property": "relaxed structure and formation energy", "method": {"name": "r²SCAN", "program": "dft", "known_error": "On magnetic metals in our tests, it missed measured formation enthalpies by 0.08 eV per atom and volumes by 2% on average. Its competing phases and elements may have used any of our builds. Put on one zero, their energies agreed within 0.13 meV per atom in nine of ten, but about one magnetic run in fifty ended in another state."}, "notes": ["A learned potential took the relaxation's first steps, and DFT finished it. No distortion of lower symmetry was looked for, except any that an order of spins or orbitals brings, so the crystal may be unstable against one.", "The hull is built from a list of measured and predicted phases of these elements, in the same method. Most of those were relaxed by a learned potential and then loosely by DFT, which in a few left the potential's cell as it was.", "In our tests the cohesive energies of 22 transition metals missed by 0.4 eV per atom on average, and a compound carries its elements' errors in proportion.", "The states at the Fermi level are averaged over about 0.1 eV.", "A label such as Mn1 counts that element's sites, in the structure's order.", "Our list of phases has no other structure of this formula, so none was compared.", "r²SCAN can give a metal moments that are too large, or that the real one lacks, and can choose the wrong order."], "values": {"formation_energy_eV_per_atom": -0.277, "energy_above_hull_meV_per_atom": 76, "cohesive_energy_eV_per_atom": 4.65, "band_gap_eV": 0.0, "states_at_fermi_level_per_eV_per_atom": 0.36, "unenhanced_sommerfeld_coefficient_mJ_per_K2_per_mol_of_atoms": 0.85, "density_g_per_cm3": 5.54, "volume_Å3_per_atom": 10.52, "magnetic_order": "ferrimagnetic", "kind_of_order_is_decided_in_this_method": true, "net_moment_μB_per_formula_unit": 1.0, "dimensions_of_bonding": 3, "is_polar": false, "nearest_neighbours_Å": {"Mn–N": 1.86, "Co–N": 1.93, "Fe–N": 1.94}, "neighbours": {"Co": "4 N at 1.93 Å [CoN₄ tetrahedron]", "Mn1": "4 N at 1.86 Å [MnN₄ tetrahedron]", "Mn2": "4 N at 1.86 Å [MnN₄ tetrahedron]", "Fe": "4 N at 1.94 Å [FeN₄ tetrahedron]", "N": "2 Mn at 1.86 Å, 1 Co at 1.93 Å and 1 Fe at 1.94 Å"}, "shortest_distances_of_other_pairs_Å": {"Co–Mn": 3.1, "Co–Fe": 3.1, "Mn–Mn": 3.1, "Mn–Fe": 3.1}, "lowest_mixture_of_other_formulas": [{"formula": "MnN", "space_group": "Fm-3m", "share_of_atoms": 0.5, "formation_energy_eV_per_atom": -0.587, "structure_is_from": "the Materials Project"}, {"formula": "N2", "space_group": "Pa-3", "share_of_atoms": 0.25, "formation_energy_eV_per_atom": -0.016, "structure_is_from": "the Materials Project"}, {"formula": "FeCo", "space_group": "Pm-3m", "share_of_atoms": 0.25, "formation_energy_eV_per_atom": -0.219, "structure_is_from": "the Materials Project"}], "energy_above_that_mixture_meV_per_atom": 76}, "structure": {"cell": {"a": 4.382, "c": 8.764}, "sites": [["Co", "2a", 0, 0, 0], ["Mn", "2b", 0, 0, 0.5], ["Mn", "2c", 0, 0.5, 0.25], ["Fe", "2d", 0, 0.5, 0.75], ["N", "8g", 0.2344, 0.2518, 0.3753]], "relaxed_in": "r²SCAN", "before_relaxation": {"source": "a calculated one from the Open Quantum Materials Database", "space_group": "I-4", "cell": {"a": 4.238, "c": 8.456}, "sites": [["Co", "2a", 0, 0, 0], ["Mn", "2b", 0, 0, 0.5], ["Mn", "2c", 0, 0.5, 0.25], ["Fe", "2d", 0, 0.5, 0.75], ["N", "8g", 0.2436, 0.2454, 0.3728]]}}, "notes_on_the_results": {"notes": ["Through its 4 N, Co shares corners with 8 Mn and 4 Fe. Through its 4 N, each Mn shares corners with 4 Co, 4 Mn (Mn–N–Mn 113°) and 4 Fe. Through its 4 N, Fe shares corners with 4 Co and 8 Mn.", "The formation energy is relative to ferromagnetic fcc Co (lower in r²SCAN than its usual form), antiferromagnetic δ-Mn (lower in r²SCAN than its usual form), ferromagnetic bcc Fe and N₂ molecules."]}, "run_times": {"relaxation_and_ground_state": ["The learned potential PET-OMat, first guess at the structure, which DFT may not use (8 atoms): 8 s on 4 vCPUs (AMD EPYC).", "r²SCAN single point (8 atoms, 128 k-points, spin-polarised): 91 s on 4 vCPUs (AMD EPYC).", "r²SCAN relaxation, 4 runs (spin-polarised): from 18 s (8 atoms, 600 k-points, 6 steps) to 69 s (16 atoms, 216 k-points, 12 steps) on 16 vCPUs (AMD EPYC), summing to 2.8 min.", "r²SCAN single point, 17 runs (8 atoms, light settings): from 9 s (432 k-points) to 20 s (432 k-points, spin-polarised) on 4 vCPUs (AMD EPYC), summing to 4.4 min.", "r²SCAN single point, 18 runs (spin-polarised): from 9 s (8 atoms, 1,024 k-points) to 43 s (16 atoms, 528 k-points) on 16 vCPUs (AMD EPYC), summing to 5.2 min.", "r²SCAN single point with band energies, 3 runs (8 atoms, 1,024 k-points, spin-polarised): from 12 s (bands at 14 k-points) to 30 s (bands at 479 k-points) on 16 vCPUs (AMD EPYC), summing to 56 s.", "Together these used 2.8 vCPU-hours."]}}